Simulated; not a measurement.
{"property": "adsorption energy", "adsorbate": "ClF3", "adsorbate_name": "chlorine trifluoride", "adsorbate_formula": "ClF3", "surface": "Ru(0001), with a quarter layer of O in hcp hollows (2×2)", "series": ["Adsorption of fluorinating gases on Ru(0001), with a quarter layer of O in hcp hollows (2×2), changing the gas", "Adsorption of the compounds MF3 on Ru(0001), with a quarter layer of O in hcp hollows (2×2), changing the central atom M", "Adsorption of ClF3 on metals with adsorbed O, changing the metal, with its usual cover of O", "Adsorption of ClF3 on the metals, nitrides and oxides that meet in selective deposition, changing the surface", "Adsorption of ClF3 on Ru(0001), changing how the surface is ended"], "definition": "The energy of the slab with one adsorbate, less those of the relaxed clean slab and the free adsorbate, so that a negative one means binding. It has no zero-point, thermal or spin–orbit term.", "method": "Plane-wave PAW DFT, with a dipole correction and Gaussian smearing of 0.2 eV, extrapolated to none. r²SCAN+rVV10 relaxed the slabs at a cutoff of 570 eV with a shifted 2×2 mesh, and their energies are single points with a shifted 3×3 mesh. rev-vdW-DF2 and vdW-DF2 each relaxed the lowest structure and its references again, with no search of its own (so a looser form may be lower in it) and with the slab scaled to its own lattice, at 510 eV (570 for vdW-DF2). The free adsorbate is in a box, at Γ with 0.01 eV of smearing. The DFT code's cutoffs are the middle of a smooth edge, and its single points have its search for lower electronic states. The slab's runs have no spin.", "slab": "The slab was cut from the bulk crystal, with 4 atomic layers. The lowest 2 are held at the bulk's places. Its cell has 64 Ru and 4 O, and one adsorbate on one side, which is 0.99 per nm².", "search": "The learned potential PET-MAD with D3 and another learned potential proposed poses from 208 starts and 48 further moves. DFT took a few steps in 13 trials, and went on to relax 3. The search was for the whole molecule, and didn't look for its reactions, whose products may lie much lower. Starts were put in contact, so a barrier may lie between the gas and a structure here.", "known_errors": "This sort of face wasn't checked against measurements. On others r²SCAN+rVV10 mostly bound small adsorbates too strongly, with mean errors of 23% for atoms, radicals and CO on bare metals, 31% for other molecules there and 41% on bare conducting compounds. Against the RPA on its own structures, on Cu, Ru, Mo and TiN, r²SCAN+rVV10 bound molecules more strongly by 0.42 eV on average (44%, in 38 cases), and atoms and radicals by 0.45 eV (12%, in 17). rev-vdW-DF2 did so by 21% and 13%. In 70 random cases, two searches that were at least as thorough as this one differed by over 0.05 eV in five (by up to 1.2 eV, or about 50%), and in a sixth only one of them found a minimum with the molecule whole. So a lower structure is missed in a few per cent or more. In 25 cases, 1.3 to 2 times the area moved the energy by 0.02 eV on average (1%), and 0.19 at most. On ten metallic faces two more held layers moved CO's and O's energies by 0.06 eV on average (2%), and by 0.13 at most.", "doubts": ["Some of these results are doubtful; see the notes after them."], "adsorption_energy_eV": {"r²SCAN+rVV10": -1.16, "rev-vdW-DF2": null, "vdW-DF2": null}, "why_null": {"rev-vdW-DF2": "It didn't keep this form in that functional. It is split into ClF (bonded to the surface's Ru) and 2 × F (bonded to the surface's Ru). Within the adsorbate 2 Cl–F bonds opened.", "vdW-DF2": "It didn't keep this form in that functional. It is split into Cl (bonded to the surface's Ru) and 3 × F (bonded to the surface's Ru). Within the adsorbate 3 Cl–F bonds opened."}, "lower_product_from_another_start": {"about": "So in r²SCAN+rVV10 the whole adsorbate is at best metastable. The barrier to this wasn't calculated and may be high, and other products may lie lower.", "binding": "It is split into Cl (bonded to the surface's Ru) and 3 × F (bonded to the surface's Ru). Within the adsorbate 3 Cl–F bonds opened.", "energy_from_the_same_zero_eV": {"r²SCAN+rVV10": -9.67, "rev-vdW-DF2": -8.84, "vdW-DF2": -8.77}}, "in_r²SCAN+rVV10": {"geometry": {"about": "A bond here is a distance within 0.4 Å of the sum of two covalent radii, or 0.3 Å with H.", "binding": "1 of its F is bonded to 1 Ru of the surface.", "bonds_to_the_surface": {"adsorbate F (which had bonds to 1 Cl) to surface Ru": {"ang": [2.05], "bond_index_ICOBI": [0.28]}}, "height_of_its_lowest_F_over_the_outermost_O_ang": 0.85, "its_most_changed_bonds_free_and_adsorbed_ang": {"Cl–F": [[1.713, 2.152], [1.614, 1.698], [1.713, 1.674]]}, "largest_move_in_the_slab_but_for_H_ang": {"O": 0.12}, "shortest_distance_to_its_periodic_images_ang": 8.31}, "parts_of_the_energy_eV": {"straining_the_slab": 0.12, "straining_the_adsorbate": 1.05, "joining_the_two_in_those_shapes": -2.33}, "rVV10's_term_within_the_whole_eV": -0.28, "bader_charges_e": {"net_on_the_adsorbate's_atoms": -0.29, "at_its_closest_bonds_before_and_after": {"adsorbate F (which had bonds to 1 Cl)": [-0.47, -0.61], "surface Ru": [-0.01, 0.25]}}, "dipole_of_the_free_adsorbate_debye": 0.57, "work_function_clean_and_covered_eV": [5.29, 5.64], "d_band_centre_of_the_clean_site_from_the_fermi_level_eV": {"Ru": -1.64}, "vibrations": {"about": "Harmonic and unscaled. The slab is fixed but for atoms bonded to the adsorbate (unless 6.5 or more times as heavy as their partner), so some modes are partly the slab's. The zero-point change is with all of it fixed. The adsorbed list has only modes with over 12% of their kinetic energy on the adsorbate. Modes against the surface are rough, and those under 100 cm⁻¹ aren't listed.", "free_per_cm": [741, 699, 522, 418, 326, 309], "adsorbed_per_cm": [613, 500, 367, 330, 273, 208, 191, 173, 141, 135, 103], "change_of_zero_point_energy_on_adsorption_eV": -0.02}, "structure": {"about": "In Å, from the slab's nearest atom, with z along the outward normal.", "cell_ang": [[10.788, 0.0, 0.0], [-5.394, 9.343, 0.0], [0.0, 0.0, 28.0]], "adsorbate": ["Cl 1.70 -0.98 3.13", "F 2.96 -1.71 3.96", "F 0.97 -0.56 4.61", "F 0.09 -0.05 2.05"], "nearest_atoms_of_the_slab": ["Ru 0.00 0.00 0.00", "O 2.61 -1.51 1.28", "Ru 2.69 0.10 0.03", "O 0.00 3.12 1.17", "Ru 1.26 -2.38 0.03", "O -2.71 -1.56 1.17", "Ru 1.42 2.31 0.06", "Ru -1.29 -2.39 0.06", "Ru -1.45 2.31 0.06", "Ru -2.73 0.10 0.06"]}}, "orbital_levels_from_the_vacuum_eV": {"about": "An empty level within 1.2 eV of the vacuum is left out.", "r²SCAN+rVV10": {"free_adsorbate": {"highest_filled": -8.42, "lowest_empty": -4.98}}}, "notes_on_the_results": {"doubts": ["It counts as whole, but has 1 Cl–F bond stretched by over 18%, and so has gone part of the way to a reaction."]}, "runs_below": "They are those on the slab with its adsorbate, and any that ran out of memory. The references' had like inputs, and are left out with their warnings. The first steps were stopped after six on purpose, which the DFT code can call a failure.", "run_times": ["relaxations with a learned potential, and not DFT (72 atoms): 24 s on one shared H100.", "search for poses with the learned potential PET-MAD-S 1.6.0 and D3 (72 atoms): 554 s on 16 vCPUs (Intel Xeon).", "r²SCAN+rVV10 first steps from several poses in the DFT code, 5 runs (72 atoms): 184 to 1,092 s each on 8 vCPUs (AMD EPYC, Intel Xeon).", "r²SCAN+rVV10 relaxation, 3 runs (72 atoms): 142 to 894 s each on 8 vCPUs (AMD EPYC).", "r²SCAN+rVV10 forces at displaced structures, for vibrations, in the DFT code (72 atoms): 3,406 s on 8 vCPUs (Intel Xeon).", "r²SCAN+rVV10 single point, 2 runs (72 atoms): 335 to 675 s each on 8 vCPUs (AMD EPYC).", "rev-vdW-DF2 relaxation, 2 runs (72 atoms): 138 to 1,303 s each on 8 vCPUs (Intel Xeon).", "rev-vdW-DF2 single point, 2 runs (72 atoms): 143 to 296 s each on 8 vCPUs (AMD EPYC, Intel Xeon).", "vdW-DF2 relaxation, 2 runs (72 atoms): 164 to 1,204 s each on 8 vCPUs (AMD EPYC, Intel Xeon).", "vdW-DF2 single point, 2 runs (72 atoms): 89 to 274 s each on 8 vCPUs (AMD EPYC, Intel Xeon)."]}